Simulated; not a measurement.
{"series": "A molecule breaks one of a surface atom's bonds (the proton's relay: H₂O; the surface: Ge(110), with one H on each top Ge atom; the site: 1; the bond: to *Ge (a back bond); the atom's end groups: H; the atom's bonds to the solid: 3)", "what_changes": "the etchant", "about": "These values are gathered from the members' own records, and the series may have further members that aren't given here. A pair of members is compared in the methods that have both. The methods disagree on it if two put it in opposite orders, each by more than any stated margin, and it's otherwise too close to tell if one is within that margin. Signs are counted likewise. A percentage is null where the mean size is within the margin. Agreement between methods doesn't show that they're right.", "quantities": [{"quantity": "the barrier from the lowest earlier minimum on the surface to the saddle, in eV", "methods_and_checks": ["Plane-wave PAW DFT on slabs in VASP 6.6.1, with no zero-point terms. A learned potential proposed the structures, r²SCAN+rVV10 converged them, and any other method is a single point on those. Where 17 saddles from the same search were set against experiments, mostly for small molecules on silicon and metals, r²SCAN+rVV10's energy from the gas was off by 0.38 eV on average (70% of their mean size), and too low in 16. Against seven measured activation energies of eliminations from silanes, halodisilanes and germanes in the gas, r²SCAN+rVV10 with zero-point terms was off by 0.18 eV on average (8%), and missed our mark on the changes between like reactions (0.28 eV off, or about 100% of their mean size). On those molecules ωB97M-V (7%) and CCSD(T) (5%) met our marks. The highest step of one atom's removal didn't predict the measured activation energies of eight whole etches of Si and SiO₂, and missed our mark. Three of those, all by halogens or their atoms, had a stage for which no path to a stable product was found, and the other five were off by 0.8 eV on average (about 80%). These checks, and any counts of repeated searches, are from calculations in our DFT code, another code. The quickest 26 of 28 steps that were searched afresh in both codes had the same sort of outcome, though in one a search found only a part of the path. Their r²SCAN+rVV10 barriers and other energies differed by a mean 0.018 eV (under 2%), and by at most 0.05 eV but for two reaction energies (0.13 and 0.28 eV), whose searches probably found different products. The other 2 weren't compared. RPBE has no dispersion term, so can put a state that dispersion binds, as it does a large adsorbed molecule, far too high. The methods' agreement is therefore also counted without it. A value “on a cluster” is a hybrid's on the slab, corrected to the named method on a cluster that is cut from it, and so isn't independent of that hybrid's."], "agreement": {"margin": 0.03, "all methods but RPBE and ωB97M-V on a cluster": {"on_each_pair's_order": {"agree": 1, "disagree": 0}}, "all methods": {"on_each_pair's_order": {"agree": 1, "disagree": 0}}, "HSE06-D3(BJ) against r²SCAN+rVV10": {"on_each_pair's_order": {"agree": 1, "disagree": 0}, "mean_difference": 0.165, "mean_absolute_difference_as_percent_of_the_mean_size": 9.6}, "rev-vdW-DF2 against r²SCAN+rVV10": {"on_each_pair's_order": {"agree": 1, "disagree": 0}, "mean_difference": -0.18, "mean_absolute_difference_as_percent_of_the_mean_size": 10.5}, "RPBE against r²SCAN+rVV10": {"on_each_pair's_order": {"agree": 1, "disagree": 0}, "mean_difference": 0.205, "mean_absolute_difference_as_percent_of_the_mean_size": 12.0}, "ωB97M-V on a cluster against r²SCAN+rVV10": {"on_each_pair's_order": {"agree": 1, "disagree": 0}, "mean_difference": 0.225, "mean_absolute_difference_as_percent_of_the_mean_size": 13.1}}}, {"quantity": "the largest rise on the whole way from the reactants to the products, any desorption included, in eV", "methods_and_checks": ["Plane-wave PAW DFT on slabs in VASP 6.6.1, with no zero-point terms. A learned potential proposed the structures, r²SCAN+rVV10 converged them, and any other method is a single point on those. Where 17 saddles from the same search were set against experiments, mostly for small molecules on silicon and metals, r²SCAN+rVV10's energy from the gas was off by 0.38 eV on average (70% of their mean size), and too low in 16. Against seven measured activation energies of eliminations from silanes, halodisilanes and germanes in the gas, r²SCAN+rVV10 with zero-point terms was off by 0.18 eV on average (8%), and missed our mark on the changes between like reactions (0.28 eV off, or about 100% of their mean size). On those molecules ωB97M-V (7%) and CCSD(T) (5%) met our marks. The highest step of one atom's removal didn't predict the measured activation energies of eight whole etches of Si and SiO₂, and missed our mark. Three of those, all by halogens or their atoms, had a stage for which no path to a stable product was found, and the other five were off by 0.8 eV on average (about 80%). These checks, and any counts of repeated searches, are from calculations in our DFT code, another code. The quickest 26 of 28 steps that were searched afresh in both codes had the same sort of outcome, though in one a search found only a part of the path. Their r²SCAN+rVV10 barriers and other energies differed by a mean 0.018 eV (under 2%), and by at most 0.05 eV but for two reaction energies (0.13 and 0.28 eV), whose searches probably found different products. The other 2 weren't compared. RPBE has no dispersion term, so can put a state that dispersion binds, as it does a large adsorbed molecule, far too high. The methods' agreement is therefore also counted without it. A value “on a cluster” is a hybrid's on the slab, corrected to the named method on a cluster that is cut from it, and so isn't independent of that hybrid's."], "agreement": {"margin": 0.03, "all methods but RPBE and ωB97M-V on a cluster": {"on_each_pair's_order": {"agree": 1, "disagree": 0}}, "all methods": {"on_each_pair's_order": {"agree": 1, "disagree": 0}}, "HSE06-D3(BJ) against r²SCAN+rVV10": {"on_each_pair's_order": {"agree": 1, "disagree": 0}, "mean_difference": 0.165, "mean_absolute_difference_as_percent_of_the_mean_size": 9.6}, "rev-vdW-DF2 against r²SCAN+rVV10": {"on_each_pair's_order": {"agree": 1, "disagree": 0}, "mean_difference": -0.18, "mean_absolute_difference_as_percent_of_the_mean_size": 10.5}, "RPBE against r²SCAN+rVV10": {"on_each_pair's_order": {"agree": 1, "disagree": 0}, "mean_difference": 0.205, "mean_absolute_difference_as_percent_of_the_mean_size": 12.0}, "ωB97M-V on a cluster against r²SCAN+rVV10": {"on_each_pair's_order": {"agree": 1, "disagree": 0}, "mean_difference": 0.225, "mean_absolute_difference_as_percent_of_the_mean_size": 13.1}}}, {"quantity": "the saddle's energy from the gas, in eV", "methods_and_checks": ["Plane-wave PAW DFT on slabs in VASP 6.6.1, with no zero-point terms. A learned potential proposed the structures, r²SCAN+rVV10 converged them, and any other method is a single point on those. Where 17 saddles from the same search were set against experiments, mostly for small molecules on silicon and metals, r²SCAN+rVV10's energy from the gas was off by 0.38 eV on average (70% of their mean size), and too low in 16. Against seven measured activation energies of eliminations from silanes, halodisilanes and germanes in the gas, r²SCAN+rVV10 with zero-point terms was off by 0.18 eV on average (8%), and missed our mark on the changes between like reactions (0.28 eV off, or about 100% of their mean size). On those molecules ωB97M-V (7%) and CCSD(T) (5%) met our marks. The highest step of one atom's removal didn't predict the measured activation energies of eight whole etches of Si and SiO₂, and missed our mark. Three of those, all by halogens or their atoms, had a stage for which no path to a stable product was found, and the other five were off by 0.8 eV on average (about 80%). These checks, and any counts of repeated searches, are from calculations in our DFT code, another code. The quickest 26 of 28 steps that were searched afresh in both codes had the same sort of outcome, though in one a search found only a part of the path. Their r²SCAN+rVV10 barriers and other energies differed by a mean 0.018 eV (under 2%), and by at most 0.05 eV but for two reaction energies (0.13 and 0.28 eV), whose searches probably found different products. The other 2 weren't compared. RPBE has no dispersion term, so can put a state that dispersion binds, as it does a large adsorbed molecule, far too high. The methods' agreement is therefore also counted without it. A value “on a cluster” is a hybrid's on the slab, corrected to the named method on a cluster that is cut from it, and so isn't independent of that hybrid's."], "agreement": {"margin": 0.03, "all methods but RPBE and ωB97M-V on a cluster": {"on_each_pair's_order": {"agree": 1, "disagree": 0}}, "all methods": {"on_each_pair's_order": {"agree": 1, "disagree": 0}}, "HSE06-D3(BJ) against r²SCAN+rVV10": {"on_each_pair's_order": {"agree": 1, "disagree": 0}, "mean_difference": 0.225, "mean_absolute_difference_as_percent_of_the_mean_size": 20.7}, "rev-vdW-DF2 against r²SCAN+rVV10": {"on_each_pair's_order": {"agree": 1, "disagree": 0}, "mean_difference": -0.125, "mean_absolute_difference_as_percent_of_the_mean_size": 11.5}, "RPBE against r²SCAN+rVV10": {"on_each_pair's_order": {"agree": 1, "disagree": 0}, "mean_difference": 0.66, "mean_absolute_difference_as_percent_of_the_mean_size": 60.8}, "ωB97M-V on a cluster against r²SCAN+rVV10": {"on_each_pair's_order": {"agree": 1, "disagree": 0}, "mean_difference": 0.305, "mean_absolute_difference_as_percent_of_the_mean_size": 28.1}}}, {"quantity": "the adsorption energy, in eV", "methods_and_checks": ["Plane-wave PAW DFT on slabs in VASP 6.6.1, with no zero-point terms. A learned potential proposed the structures, r²SCAN+rVV10 converged them, and any other method is a single point on those. Where 17 saddles from the same search were set against experiments, mostly for small molecules on silicon and metals, r²SCAN+rVV10's energy from the gas was off by 0.38 eV on average (70% of their mean size), and too low in 16. Against seven measured activation energies of eliminations from silanes, halodisilanes and germanes in the gas, r²SCAN+rVV10 with zero-point terms was off by 0.18 eV on average (8%), and missed our mark on the changes between like reactions (0.28 eV off, or about 100% of their mean size). On those molecules ωB97M-V (7%) and CCSD(T) (5%) met our marks. The highest step of one atom's removal didn't predict the measured activation energies of eight whole etches of Si and SiO₂, and missed our mark. Three of those, all by halogens or their atoms, had a stage for which no path to a stable product was found, and the other five were off by 0.8 eV on average (about 80%). These checks, and any counts of repeated searches, are from calculations in our DFT code, another code. The quickest 26 of 28 steps that were searched afresh in both codes had the same sort of outcome, though in one a search found only a part of the path. Their r²SCAN+rVV10 barriers and other energies differed by a mean 0.018 eV (under 2%), and by at most 0.05 eV but for two reaction energies (0.13 and 0.28 eV), whose searches probably found different products. The other 2 weren't compared. RPBE has no dispersion term, so can put a state that dispersion binds, as it does a large adsorbed molecule, far too high. The methods' agreement is therefore also counted without it. A value “on a cluster” is a hybrid's on the slab, corrected to the named method on a cluster that is cut from it, and so isn't independent of that hybrid's."], "agreement": {"margin": 0.03, "all methods but RPBE and ωB97M-V on a cluster": {"on_each_pair's_order": {"agree": 1, "disagree": 0}}, "all methods": {"on_each_pair's_order": {"agree": 1, "disagree": 0}}, "HSE06-D3(BJ) against r²SCAN+rVV10": {"on_each_pair's_order": {"agree": 1, "disagree": 0}, "mean_difference": 0.05, "mean_absolute_difference_as_percent_of_the_mean_size": 8.0}, "rev-vdW-DF2 against r²SCAN+rVV10": {"on_each_pair's_order": {"agree": 1, "disagree": 0}, "mean_difference": 0.045, "mean_absolute_difference_as_percent_of_the_mean_size": 7.2}, "RPBE against r²SCAN+rVV10": {"on_each_pair's_order": {"agree": 1, "disagree": 0}, "mean_difference": 0.445, "mean_absolute_difference_as_percent_of_the_mean_size": 71.2}, "ωB97M-V on a cluster against r²SCAN+rVV10": {"on_each_pair's_order": {"agree": 1, "disagree": 0}, "mean_difference": 0.07, "mean_absolute_difference_as_percent_of_the_mean_size": 11.2}}}, {"quantity": "the reaction energy, in eV"}]}